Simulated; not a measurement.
{"formula": "Li3Ni2RuO6", "space_group": "C2/m", "property": "electric field gradients and quadrupole couplings", "method": {"name": "r²SCAN+U (U = 2.4 eV on Ni)", "program": "our DFT code", "known_error": "In our tests on 74 crystals, none a known magnet or with a U, 83 quadrupole couplings lay typically 10% from the measured ones, but small ones can be far off, and in four salts with nearly degenerate d orbitals Fe's Mössbauer splittings were mostly 1.6 to 3 times too large."}, "notes": ["The gradients are for atoms at rest. Vzz is the tensor's principal value of largest size. A coupling is the size of eQVzz/h, for the isotope's tabulated quadrupole moment Q (Stone, IAEA, INDC(NDS)-0833, 2021). A site's number counts its element's sites in the structure's order.", "The gradient at Ni is less sure than the known error says. In our repeats of gradients over 0.3 × 10²¹ V/m² that passed our other checks, our DFT code's and VASP's sizes differed by over a quarter at 17 of 48 sites of Ni and 12 of 44 of Ir, against 4% of all others.", "The gradients are those of the magnetic state, whose order, uneven filling of the orbitals or slight distortion can give a site a gradient or an asymmetry that the structure's symmetry forbids. Where it makes a site's atoms differ, the largest is given. An NQR line leaves out the hyperfine field of that order, which would split it.", "The remaining notes are on the crystal's structure and ground state.", "r²SCAN+U can choose the wrong magnetic order, or give one to a crystal that really has none."], "caution": "Some of these results are doubtful; see the notes after them.", "structure": {"cell": {"a": 5.123, "b": 8.864, "c": 5.071, "beta": 109.84}, "sites": [["Li", "2a", 0, 0, 0], ["Li", "4g", 0, 0.3313, 0], ["Ni", "4h", 0, 0.1667, 0.5], ["Ru", "2d", 0, 0.5, 0.5], ["O", "4i", 0.2591, 0, 0.7288], ["O", "8j", 0.2366, 0.341, 0.733]], "relaxed_in": "r²SCAN+U (U = 2.4 eV on Ni)", "starting_structure": "a calculated one from the Alexandria database"}, "values": {"sites": {"Li1": {"Vzz_1e21_V_per_m2": 0.096, "asymmetry": 0.43, "Vzz_axis": "at 80° to its shortest bond (to O)", "isotope": "7Li", "quadrupole_coupling_size_MHz": 0.093, "highest_NQR_line_MHz": 0.048}, "Li2": {"Vzz_1e21_V_per_m2": -0.053, "asymmetry": 0.93, "Vzz_axis": "at 20° to its shortest bond (to O)", "isotope": "7Li", "quadrupole_coupling_size_MHz": 0.051, "highest_NQR_line_MHz": 0.029}, "Ni": {"Vzz_1e21_V_per_m2": 0.59, "asymmetry": 0.49, "isotope": "61Ni", "quadrupole_coupling_size_MHz": 2.31, "highest_NQR_line_MHz": 1.2}, "Ru": {"Vzz_1e21_V_per_m2": -1.53, "asymmetry": 0.62, "isotope": "101Ru", "quadrupole_coupling_size_MHz": 17.0, "highest_NQR_line_MHz": 4.8}, "O1": {"Vzz_1e21_V_per_m2": 3.84, "asymmetry": 0.3, "isotope": "17O", "quadrupole_coupling_size_MHz": 2.38, "highest_NQR_line_MHz": 0.701}, "O2": {"Vzz_1e21_V_per_m2": 4.04, "asymmetry": 0.18, "isotope": "17O", "quadrupole_coupling_size_MHz": 2.5, "highest_NQR_line_MHz": 0.746}}}, "ground_state": {"method": "r²SCAN+U", "program": "our DFT code", "energy_above_hull_meV_per_atom": 0, "magnetic_order": "antiferromagnetic"}, "notes_on_the_results": {"notes": ["Where the asymmetry is near 1, Vzz's sign and axis say little.", "The remaining notes are on the crystal's structure and ground state.", "The crystal has moments on Ru, which has no U, and in our tests on such compounds the gap in r²SCAN+U was typically a third of HSE06's.", "The ground state leaves out spin–orbit coupling, which is strong on Ru, and can change or remove the moments, and with them the order and any gap."]}, "run_times": {"this_property": ["Our DFT code, r²SCAN+U single point with electric field gradients (24 atoms, 225 k-points, spin-polarised): 23 s on 16 vCPUs (AMD EPYC)."]}}